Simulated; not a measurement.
{"formula": "Ba3La2(CO3)5F2", "space_group": "C2/m", "property": "effective masses", "method": {"name": "r²SCAN without spin–orbit coupling or phonons, as the bare bands' conductivity masses, averaged over each edge's carriers at 300 K", "program": "The DFT code and BoltzTraP2 26.3.1"}, "notes": ["A carrier's mass is the harmonic mean over directions.", "The distance to the next band is the least at one k-point, among the states within 0.1 eV of the edge.", "A density-of-states mass gives the effective density of states at 300 K, and can lie under the conductivity mass where a band isn't parabolic.", "Values are capped at 50 mₑ. A heavier mass is only rough, and the interpolation's noise can make it far too light.", "Coordinates of k are in the reciprocal axes of the conventional cell.", "The remaining notes are on the crystal's structure and ground state.", "The gap in r²SCAN is typically 20 to 30% too narrow, by our tests."], "caution": "Some of these results are doubtful; see the notes after them.", "structure": {"cell": {"a": 21.49, "b": 5.106, "c": 13.275, "beta": 94.81}, "sites": [["Ba", "2a", 0, 0, 0], ["Ba", "2d", 0, 0.5, 0.5], ["Ba", "4i", 0.1862, 0, 0.5954], ["Ba", "4i", 0.3075, 0, 0.8995], ["La", "4i", 0.1001, 0, 0.3155], ["La", "4i", 0.3948, 0, 0.2121], ["C", "4i", 0.0414, 0, 0.6996], ["C", "4i", 0.1503, 0, 0.9612], ["C", "4i", 0.254, 0, 0.2244], ["C", "4i", 0.3391, 0, 0.5969], ["C", "4i", 0.4516, 0, 0.8545], ["O", "4i", 0.0993, 0, 0.7336], ["O", "4i", 0.1943, 0, 0.2194], ["O", "4i", 0.2058, 0, 0.0036], ["O", "4i", 0.3974, 0, 0.6305], ["O", "4i", 0.4905, 0, 0.1131], ["O", "8j", 0.0125, 0.2182, 0.6858], ["O", "8j", 0.0779, 0.2817, 0.1584], ["O", "8j", 0.1211, 0.2178, 0.9426], ["O", "8j", 0.1895, 0.2808, 0.4167], ["O", "8j", 0.2153, 0.2832, 0.7754], ["F", "4i", 0.073, 0, 0.4861], ["F", "4i", 0.3747, 0, 0.388]], "relaxed_in": "r²SCAN", "starting_structure": "a measured one from the Crystallography Open Database"}, "values": {"electron_mass_mₑ": "over 50", "electron_masses_by_direction_mₑ": {"along b": 30, "at 4° from c": "over 50", "at 4° from the normal to the bc plane": "over 50"}, "electron_density_of_states_mass_mₑ": 15, "effective_density_of_conduction_states_at_300_K_per_cm3": 1.5e+21, "conduction_bottom_at": "Γ", "distance_to_the_next_conduction_band_eV": 0.0, "hole_mass_mₑ": 2.8, "hole_masses_by_direction_mₑ": {"along b": 1.4, "along a": 2.6, "normal to the ab plane": "over 50"}, "hole_density_of_states_mass_mₑ": 3.3, "effective_density_of_valence_states_at_300_K_per_cm3": 1.5e+20, "valence_top_at": "zone-boundary point k = (1, 0, 0)", "distance_to_the_next_valence_band_eV": 0.07}, "ground_state": {"method": "r²SCAN", "program": "dft", "energy_above_hull_meV_per_atom": 0, "magnetic_order": "none"}, "notes_on_the_results": {"notes": ["Electrons, whose edge lies at Γ: 30.1 mₑ along b, 88 at 4° from c and 180 at 4° from the normal to the bc plane, with a harmonic mean of 60. Their density-of-states mass, with all bands and valleys, is 15.1 mₑ. At the edge's own wavevector, the next band lies 0.05 eV higher. Among the states within 0.1 eV of the edge, that vertical distance falls to zero.", "Holes, whose edge lies at the zone-boundary point k = (1, 0, 0): 1.43 mₑ along b, 2.63 along a and 11000 normal to the ab plane, with a harmonic mean of 2.78. Their density-of-states mass, with all bands and valleys, is 3.26 mₑ. At the edge's own wavevector, the next band lies 0.23 eV lower. Among the states within 0.1 eV of the edge, that vertical distance falls to about 0.07 eV."], "on_the_method": {"known_error": "We have no test on bands as narrow as its electrons', whose masses depend strongly on the functional, and whose real carriers often hop as small polarons, while in our tests the holes' masses of nine semiconductors were 13% off HSE06's."}}, "run_times": {"this_property": ["r²SCAN single point with band energies, 5 runs (54 atoms, 25 k-points): from 27 s (bands at 29 k-points) to 3.2 min (bands at 320 k-points) on 16 vCPUs (AMD EPYC), summing to 7.7 min.", "BoltzTraP2, band interpolation and Boltzmann transport (54 atoms, 33 bands, 156 irreducible k-points): 7 s on 4 vCPUs (AMD EPYC).", "Together these used 2.1 vCPU-hours."]}}